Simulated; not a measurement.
{"formula": "PtSbAs", "space_group": "P2_13", "property": "band gap under pressure", "method": {"name": "r²SCAN, from cells of slightly less and more volume with the shape and atoms relaxed, at 0 K", "program": "dft", "known_error": "In our tests of r²SCAN on nine mostly stiff crystals without moments, the gap's dE/d ln V was on average 1.0 eV from the measured one and its dE/dP 7 meV per GPa, though a soft crystal's error per GPa can be many times that."}, "notes": ["The slopes leave out spin–orbit coupling, which can change them."], "caution": "The crystal's structure or ground state is in some doubt; see the notes after the results.", "values": {"gap_slope_with_pressure_meV_per_GPa": 30.8, "gap_slope_with_log_volume_eV": -4.09, "least_direct_gap_slope_with_log_volume_eV": -1.61, "hydrostatic_bulk_modulus_GPa": 133}, "structure": {"cell": {"a": 6.26}, "sites": [["Pt", "4a", 0.0088, 0.0088, 0.0088], ["Sb", "4a", 0.3801, 0.3801, 0.3801], ["As", "4a", 0.621, 0.621, 0.621]], "relaxed_in": "r²SCAN", "starting_structure": "a guess, made by putting other elements into another crystal's structure, and relaxing or resizing it with learned potentials"}, "ground_state": {"method": "r²SCAN", "program": "dft", "energy_above_hull_meV_per_atom": 19, "band_gap_eV": 0.14, "band_gap_with_spin_orbit_eV": 0.14, "magnetic_order": "none"}, "notes_on_the_results": {"notes": ["With 1% less and more volume (steps of 0.01 in ln V), and the shape and atoms relaxed, the pressure changes by +1.36 and −1.29 GPa, which is a bulk modulus of 133 GPa.", "The r²SCAN gap changes by +41 meV when squeezed and by −41 meV when stretched, so dE/d ln V is −4.09 eV and dE/dP is 30.8 meV per GPa.", "The least direct gap changes by +16 meV when squeezed and by −16 meV when stretched, so its dE/d ln V is −1.61 eV and its dE/dP is 12.1 meV per GPa.", "The remaining notes are on the crystal's structure and ground state.", "Without spin–orbit coupling, a narrow gap in r²SCAN of a compound of Sb, Te, Hg or Tl can be too wide as well as too narrow."]}, "run_times": {"this_property": ["r²SCAN relaxation in a fixed cell, 3 runs (12 atoms, 250 k-points, 3 steps): 8 to 16 s each on 16 vCPUs (AMD EPYC), summing to 39 s.", "r²SCAN single point with band energies, 3 runs (12 atoms, 5×5×5 k-mesh, bands at 38 k-points): 25 to 26 s each on 4 vCPUs (AMD EPYC), summing to 76 s.", "Together these used 15 vCPU-minutes."]}}